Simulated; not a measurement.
{"formula": "SrBiMnFeO6", "space_group": "R3", "property": "magnetic ordering temperature, exchange couplings and magnons", "method": {"name": "r²SCAN+U (U = 1.7 eV on Mn and 2.5 eV on Fe) fit to collinear orders' energies, with a classical Monte Carlo", "program": "The DFT code and UppASD 6.0.2", "known_error": "On oxides and fluorides with a U it was mostly too low, and came within a quarter of the measured ordering temperature for 7 of 9 in our first test but only 1 of 11 in a second, where it gave 0.1 to 2 times the measured one, and it was far too high for a ferromagnetic iodide."}, "notes": ["The couplings are from the energies of collinear orders, with the relaxed crystal held. 17 runs were made, in cells of up to 20 atoms. The k-meshes have 36 to 80 points.", "The Curie–Weiss temperature is much rougher than an ordering temperature, and can have the wrong sign where couplings compete.", "A coupling's neighbours are the number of such pairs that an atom of its first site has, on average.", "With a U the couplings and magnons may still be too strong. Classical spins order too low, which can hide that in the temperature.", "The values leave out spin–orbit coupling.", "The remaining notes are on the crystal's structure and ground state.", "In our tests on oxides, the gap in r²SCAN with a U missed measured ones by 0.5 eV on average, and was about as often too wide as too narrow.", "r²SCAN+U can choose the wrong magnetic order, or give one to a crystal that really has none."], "caution": "Some of these results are doubtful; see the notes after them.", "values": {"curie_temperature_K": 144, "mean_field_temperature_K": 269, "curie_weiss_temperature_K": 209, "model_keeps_the_order": true, "magnon_bandwidth_meV": 95, "mean_spins_with_what_they_induce_μB": {"Mn": 3.0, "Fe": 5.0}, "chief_couplings": [{"pair": "Mn–Fe", "distance_Å": 3.87, "neighbours": 3, "J_meV": 14.2}, {"pair": "Mn–Fe", "distance_Å": 3.89, "neighbours": 3, "J_meV": 15.4}, {"pair": "Mn–Mn", "distance_Å": 5.47, "neighbours": 6, "J_meV": -1.1}, {"pair": "Mn–Mn", "distance_Å": 7.76, "neighbours": 6, "J_meV": -0.6}, {"pair": "Fe–Fe", "distance_Å": 7.76, "neighbours": 6, "J_meV": -4.9}]}, "structure": {"cell": {"a": 5.507, "c": 13.349}, "sites": [["Sr", "3a", 0, 0, 0], ["Bi", "3a", 0, 0, 0.4788], ["Mn", "3a", 0, 0, 0.2518], ["Fe", "3a", 0, 0, 0.7533], ["O", "9b", 0.0214, 0.554, 1.0109], ["O", "9b", 0.1139, 0.3425, 0.8399]], "relaxed_in": "r²SCAN+U (U = 1.7 eV on Mn and 2.5 eV on Fe)", "starting_structure": "a calculated one from the Materials Project"}, "ground_state": {"method": "r²SCAN+U", "program": "dft", "energy_above_hull_meV_per_atom": 8, "magnetic_order": "ferromagnetic"}, "notes_on_the_results": {"notes": ["They are fitted to E = −Σ J e·e over pairs of unit vectors, so a positive J favours parallel spins. There are 10 couplings, out to 7.8 Å, which take in those of longer bonds. Of the couplings, 5 are too small to tell from none, and taken as none. The fit has no separate term for 2 bonds within that reach. The fit misses the energies by 0.70 meV per spin, where those energies span 89 meV per spin.", "All of one atom's couplings add up to: Mn +78.2, Fe +59.7 meV.", "In the model this order is stable against every small turn, so no spiral, canting or other order lies lower.", "The order's stiffness depends on distant couplings, which stand in for all longer ones, so the Monte Carlo's figure is rough.", "The magnons are from linear spin-wave theory without anisotropy, and the stiffness D of ħω = Dq² is 19 meV Å², the geometric mean of three principal values that run from 12 to 25. That is an exchange stiffness A of 0.53 pJ/m. But the long waves depend too much on distant couplings for that to be given as a value.", "With the same couplings, quantum spins that all had one S would have mean-field and Curie–Weiss temperatures (S + 1)/S times as large as these classical ones. But the model's moments differ in size, and if the real spins do too, no such factor holds."]}, "run_times": {"this_property": ["r²SCAN+U single point, 7 runs (spin-polarised): from 14 s (10 atoms, 80 k-points) to 24 s (20 atoms, 49 k-points) on 4 vCPUs (AMD EPYC), summing to 2.3 min.", "r²SCAN+U single point, 10 runs (20 atoms, spin-polarised): from 10 s (36 k-points) to 15 s (40 k-points) on 16 vCPUs (AMD EPYC), summing to 2.0 min.", "UppASD, classical Heisenberg Monte Carlo temperature scan with the model's ground state and spin waves (2 spins and 15 couplings per cell, supercells of some thousands of spins): 16 s on 16 vCPUs (Intel Xeon).", "Together these used 46 vCPU-minutes."]}}